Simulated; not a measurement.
{"formula": "CaSb2O6", "space_group": "P-31m", "property": "point defect", "of": {"defect": "Sb on Ca's site"}, "method": {"name": "HSE06 supercell at one k-point, with the atoms held where r²SCAN left them after a search in PBEsol, and corrected for its size", "program": "VASP 6.6.1, with our DFT code for the band gap and the permittivities, and pydefect 0.10.1 for the correction"}, "notes": ["Charges from +3 to +1 were calculated, in a supercell of 72 atoms whose images lie 10.1 Å apart. There, at one mean-value k-point, away from Γ, VASP relaxed ten defect structures with PBEsol, and then, with r²SCAN, the best at each charge that the defect held. A relaxation stops, often at its first step in the second functional, once it is predicted to gain under 4 meV more in the first or 8 meV in the second, and that gain is counted. One that runs out of steps may have up to 50 meV left. The size correction (after Kumagai and Oba) uses a static permittivity of 7.1 to 9.8 by axis.", "VASP then ran HSE06 on three of the defect's structures and on the perfect cell, with the atoms held. Those are the states that were stable in r²SCAN or might become so, and the hybrid hasn't tested any other charge. The valence-band top is the perfect cell's highest level, moved by r²SCAN's step from its k-point to the true top, and the gap of 4.8 eV is HSE06's by our DFT code. These values leave out spin–orbit coupling, which hardly changes the ground state's gap.", "Only the nearest neighbours are listed, so longer bonds may be left out.", "The remaining notes are on the crystal's structure and ground state.", "The gap in r²SCAN is typically 20 to 30% too narrow, by our tests."], "caution": "Some of these results are doubtful; see the notes after them.", "structure": {"cell": {"a": 5.257, "c": 5.032}, "sites": [["Ca", "1a", 0, 0, 0], ["Sb", "2d", "1/3", "2/3", 0.5], ["O", "6k", 0.3682, 0, 0.2832]], "relaxed_in": "r²SCAN", "starting_structure": "a measured one from the Crystallography Open Database"}, "values": {"host_band_gap_eV": 4.78, "stable_charges": null, "transition_levels": [{"charges": "+3/+1", "above_valence_band_eV": null, "below_conduction_band_eV": null}, {"charges": "+1/0", "above_valence_band_eV": null, "below_conduction_band_eV": null}]}, "ground_state": {"method": "r²SCAN", "program": "our DFT code", "energy_above_hull_meV_per_atom": 0, "magnetic_order": "none"}, "notes_on_the_results": {"notes": ["The study in r²SCAN has these doubts. At a charge of +3, but for the move of the valence-band top to HSE06's, holes are bound hardly more deeply than in the perfect crystal, if at all, and may lie on the host. So that charge isn't counted. A separate search, for the crystal's doping limits, found this defect lower, with a formation energy at the valence-band top of −5.77 eV at a charge of +3. So which charges are stable isn't settled, nor is any level or energy that this undercuts. Whether a charge more positive than +1 is stable isn't known, since that turns on an energy that this method can't give. No charge more negative than +1 was calculated. The defect may rearrange again to take more carriers, so which of those are stable isn't known. The hybrid ran only on its structures, so a level beside a charge of +3, +1 and 0 isn't settled here either.", "As the Fermi level rises through the gap, the defect's charge seems to go from +3 to +1, then 0. (+3/+1) isn't settled, and came out 1.38 eV above the valence-band top and 3.40 eV below the conduction-band bottom. It takes more than one electron at once (negative U), and there the charge +2 lies 0.18 eV higher. (+1/0) is shallow: no supercell had that charge, and a hydrogen-like model with a calculated band mass of 0.41 free-electron masses binds it by roughly 0.072 eV. No negative state was found to be stable in the gap.", "Counting from the valence-band top, the study from r²SCAN's energies, in the same gap, has (+3/+1) at 1.47 eV; (+1/0) shallow, about 0.072 eV from the conduction-band bottom by a hydrogen-like model. Not all of that study's levels are settled.", "At a charge of +3, it has 6 O at 2.12 Å, where Ca had 6 O at 2.40 Å. At a charge of +1, it has 6 O at 2.35 Å, where Ca had 6 O at 2.40 Å.", "No run was made at a charge of 0, so a deeper state there isn't ruled out. No run was made at a negative charge, since the search stops where PBEsol shows no level of the defect's own for more electrons, so such a state isn't ruled out. No search was made for a distortion that traps its electron on the host's atoms, and one so light is taken to stay free.", "HSE06 often makes so wide a gap too narrow, by a few tenths of an eV or, in the widest, by over 2 eV, so levels may lie further from one edge or both than is given, and one just inside the true gap may be missed."], "on_the_method": {"known_error": "This sort of defect wasn't checked systematically, but donors' levels deeper than 0.1 eV were 0.3 eV from measured ones on average, and anion vacancies' 0.5 eV."}}, "run_times": {"this_property": ["Our DFT code, r²SCAN single point (9 atoms, 96 k-points): 4 s on 4 vCPUs (AMD EPYC).", "Our DFT code, HSE06 single point with band energies (9 atoms, 4×4×4 k-mesh, bands at 2 k-points): 21 s on 16 vCPUs (AMD EPYC).", "Our DFT code, r²SCAN single point with band energies (9 atoms, 150 k-points, bands at 4 k-points): 7 s on 4 vCPUs (AMD EPYC).", "Our DFT code, r²SCAN DFPT Γ-point phonons, permittivity and Born charges with their ground state (9 atoms, 96 k-points, further k-points of its own for the field's response): 13 s on 16 vCPUs (AMD EPYC).", "pydefect, finite-size charge corrections, 16 runs: 2 to 3 s each on 4 vCPUs (AMD EPYC), summing to 35 s.", "Its runs, timed or not, include those on the perfect crystal, and the semilocal search for the defect's structures."]}}